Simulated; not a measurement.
{"formula": "LaNiPuS4", "space_group": "P2_1/m", "property": "relaxed structure and formation energy", "method": {"name": "r²SCAN", "program": "dft", "known_error": "On compounds of Pa to Cm in our tests, with or without rVV10, it missed over 50 measured formation enthalpies by 0.07 to 0.08 eV per atom and 147 volumes by 2.2% on average."}, "notes": ["A learned potential took the relaxation's first steps, and DFT finished it. No distortion of lower symmetry was looked for, except any that an order of spins or orbitals brings, so the crystal may be unstable against one.", "The values with spin–orbit coupling rest on a further run, with no atom moved and the spins started along c. All the others leave it out. With Pa to Cm we haven't tested the coupling's effect on the formation energy against measurement, and it can differ much between functionals and between programs.", "The hull is built from a list of measured and predicted phases of these elements, in the same method. Most of those were relaxed by a learned potential and then loosely by DFT, which in a few left the potential's cell as it was.", "In our tests the cohesive energies of 22 transition metals missed by 0.4 eV per atom on average, and a compound carries its elements' errors in proportion.", "In our tests the cohesive energies of Th to Cm missed by up to 1 eV per atom.", "The density takes Pu's mass number as 244.", "The states at the Fermi level are averaged over about 0.1 eV.", "A label such as S1 counts that element's sites, in the structure's order.", "Our list of phases has no other structure of this formula, so none was compared.", "A partly filled 5f shell has several states in r²SCAN, and a calculation can end in one that is up to 0.1 eV per atom above the lowest, with another gap and another ranking of the magnetic orders.", "The moments on plutonium are the spins alone, without the orbital moment, which opposes the spin and is usually as large or larger. The real moments on plutonium, and their order, may be quite different, or they may vanish. With five 5f electrons plutonium's real moment is about 1 μB at most, and with six it is zero, so a larger spin here doesn't mean a larger real moment.", "Plutonium has no stable isotope, so this crystal is radioactive.", "r²SCAN puts the filled 5f levels of plutonium too high and the empty ones too low, which can close a gap, and then makes its magnetic order unreliable.", "Without a U, r²SCAN can turn an insulating sulfide or selenide with moments into a metal, as r²SCAN did GaV₄S₈ in our tests, though most such metals had no gap in HSE06 either.", "r²SCAN can give a metal moments that are too large, or that the real one lacks, and can choose the wrong order."], "caution": "Some of these results are doubtful; see the notes after them.", "values": {"formation_energy_eV_per_atom": -1.739, "energy_above_hull_meV_per_atom": 74, "cohesive_energy_eV_per_atom": 5.12, "band_gap_eV": 0.0, "states_at_fermi_level_per_eV_per_atom": 0.56, "unenhanced_sommerfeld_coefficient_mJ_per_K2_per_mol_of_atoms": 1.32, "density_g_per_cm3": 6.48, "volume_Å3_per_atom": 20.88, "magnetic_order": "ferrimagnetic", "kind_of_order_is_decided_in_this_method": false, "net_moment_μB_per_formula_unit": 3.83, "formation_energy_with_spin_orbit_eV_per_atom": -1.735, "band_gap_with_spin_orbit_eV": 0.0, "states_at_fermi_level_with_spin_orbit_per_eV_per_atom": 0.51, "dimensions_of_bonding": 3, "is_polar": false, "nearest_neighbours_Å": {"Ni–S": 2.18, "Pu–S": 2.78, "La–S": 2.86}, "neighbours": {"La": "8 S at 2.86 to 3.10 Å", "Ni": "4 S (2 at 2.18, 1 at 2.21 and 1 at 2.22 Å) and 1 Pu at 3.15 Å [NiS₄, with angles of 87, 110, 113 and 119°]", "Pu": "8 S at 2.78 to 3.11 Å and 1 Ni at 3.15 Å", "S1": "1 Ni at 2.21 Å, 3 Pu (1 at 2.80 and 2 at 3.11 Å) and 1 La at 2.86 Å", "S2": "1 Ni at 2.22 Å, 1 Pu at 2.78 Å and 3 La (1 at 2.86 and 2 at 3.10 Å)", "S3": "1 Ni at 2.18 Å, 2 Pu at 2.88 and 2.89 Å and 2 La at 3.02 and 3.03 Å"}, "shortest_distances_of_other_pairs_Å": {"La–Ni": 3.55, "La–Pu": 3.97}, "lowest_mixture_of_other_formulas": [{"formula": "La2PuS5", "space_group": "Pnma", "share_of_atoms": 0.571, "formation_energy_eV_per_atom": -2.3, "structure_is_by_analogy": true}, {"formula": "Pu2S3", "space_group": "Pnma", "share_of_atoms": 0.179, "formation_energy_eV_per_atom": -2.167, "structure_is_by_analogy": true}, {"formula": "Ni3S2", "space_group": "R32", "share_of_atoms": 0.179, "formation_energy_eV_per_atom": -0.432, "structure_is_from": "the Materials Project"}, {"formula": "NiS", "space_group": "P6_3/mmc", "share_of_atoms": 0.071, "formation_energy_eV_per_atom": -0.486}], "energy_above_that_mixture_meV_per_atom": 74}, "structure": {"cell": {"a": 6.555, "b": 5.849, "c": 8.003, "beta": 107.74}, "sites": [["La", "2e", 0.2363, 0.25, 0.4332], ["Ni", "2e", 0.7446, 0.25, 0.8128], ["Pu", "2e", 0.2489, 0.25, 0.9404], ["S", "2e", 0.9199, 0.25, 0.0958], ["S", "2e", 0.927, 0.25, 0.62], ["S", "4f", 0.4914, 0.5065, 0.7566]], "relaxed_in": "r²SCAN", "before_relaxation": {"source": "a calculated one from the Alexandria database", "space_group": "P2_1/m", "cell": {"a": 6.558, "b": 5.695, "c": 7.996, "beta": 107.16}, "sites": [["La", "2e", 0.2313, 0.25, 0.4313], ["Ni", "2e", 0.738, 0.25, 0.8172], ["Pu", "2e", 0.2492, 0.25, 0.941], ["S", "2e", 0.9229, 0.25, 0.0945], ["S", "2e", 0.9288, 0.25, 0.6255], ["S", "4f", 0.4848, 0.511, 0.7559]]}}, "notes_on_the_results": {"notes": ["Through its 8 S, La shares faces with 2 Pu, edges with 4 La, 3 Ni and 2 Pu, and corners with 2 La, 2 Ni and 4 Pu. Through its 4 S, Ni shares edges with 3 La and 4 Pu, and corners with 2 La. Through its 8 S, Pu shares faces with 2 La, edges with 2 La, 4 Ni and 4 Pu, and corners with 4 La and 2 Pu.", "The formation energy is relative to double hcp La, ferromagnetic fcc Ni, distorted δ-Pu (not its usual form, antiferromagnetic in r²SCAN, unlike the real metal) and orthorhombic S₈.", "The magnetic order is undecided, since the lowest states are too close to rank with confidence."]}, "run_times": {"relaxation_and_ground_state": ["The learned potential PET-OMat, first guess at the structure, which DFT may not use (14 atoms): 17 s on 4 vCPUs (Intel Xeon).", "r²SCAN single point (14 atoms, 36 k-points, spin-polarised): 1.8 min on 4 vCPUs (Intel Xeon).", "r²SCAN single point, 29 runs (spin-polarised): from 43 s to 10 min (both of those: 28 atoms, 80 k-points, light settings) on 16 vCPUs, summing to 1.7 h.", "r²SCAN relaxation, 5 runs (spin-polarised): from 55 s (14 atoms, 150 k-points, 2 steps) to 7.1 min (14 atoms, 150 k-points, 7 steps) on 16 vCPUs, summing to 25 min.", "r²SCAN single point with band energies (14 atoms, 288 k-points, bands at 234 k-points, spin-polarised): 2.4 min on 16 vCPUs (Intel Xeon).", "r²SCAN single point with density of states (14 atoms, 80 k-points, 640-point k-mesh for the density of states, spin-polarised): 49 s on 16 vCPUs (AMD EPYC).", "r²SCAN+SOC single point with density of states (14 atoms, 80 k-points, 640-point k-mesh for the density of states): 14 min on 16 vCPUs (Intel Xeon).", "Together these used 38 vCPU-hours."]}}